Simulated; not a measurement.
{"formula": "PbHgMn2Cl8", "space_group": "P2/m", "property": "refractive index and optical absorption", "method": {"name": "r²SCAN+U+rVV10 by independent particles, moved to HSE06's gap, without excitons, local fields, phonons or spin–orbit coupling", "program": "dft", "known_error": "We have no test on magnets, and in our tests on 54 other crystals with direct gaps over 1.2 eV, it missed the refractive index measured below the gap by 3% on average."}, "notes": ["In a magnet one shift for all transitions is crude, and those within an ion's own shell, which colour many such crystals, are missing. If p, d or f levels of Pb and Hg form a band edge, spin–orbit coupling mixes them, which can brighten a weak or forbidden transition, though not one that parity forbids, and can shrink the spread between polarisations.", "The onsets share the error of HSE06's gap. In our tests on 44 magnetic insulators of 3d metals, HSE06 missed the measured gap, mostly an edge of absorption, by 0.7 eV on average, and was usually too wide.", "The remaining notes are on the crystal's structure and ground state.", "In our tests on five chlorides and bromides, the gap in r²SCAN with a U was up to 1.5 eV too narrow.", "r²SCAN+U+rVV10 can choose the wrong magnetic order, or give one to a crystal that really has none."], "structure": {"cell": {"a": 6.049, "b": 7.802, "c": 6.39, "beta": 90.6}, "sites": [["Pb", "1a", 0, 0, 0], ["Hg", "1b", 0, 0.5, 0], ["Mn", "2l", 0.5, 0.2577, 0.5], ["Cl", "2m", 0.277, 0, 0.6361], ["Cl", "2n", 0.2649, 0.5, 0.6473], ["Cl", "4o", 0.2646, 0.2671, 0.1689]], "relaxed_in": "r²SCAN+U+rVV10 (U = 1.7 eV on Mn)", "starting_structure": "a calculated one from the Alexandria database"}, "values": {"refractive_index_at_long_wavelengths": 1.98, "electronic_permittivity": 3.91, "refractive_index_at_589_nm": 2.04, "refractive_index_at_589_nm_by_polarisation": {"at 43° from c": 2.03, "along b": 2.04, "at 44° from a": 2.06}, "birefringence_at_long_wavelengths": 0.029, "birefringence_at_589_nm": 0.03, "abbe_number": 20, "onset_of_direct_absorption_at_1_per_μm_eV": 3.59, "onset_above_band_gap_eV": 0.5, "onset_of_direct_absorption_at_10_per_μm_eV": 3.73, "direct_absorption_at_589_nm_per_μm": 0, "efficiency_of_an_ideal_solar_cell_0.5_μm_thick_by_direct_absorption_percent": 0.9}, "ground_state": {"method": "r²SCAN+U+rVV10", "program": "dft", "energy_above_hull_meV_per_atom": 56, "magnetic_order": "antiferromagnetic"}, "notes_on_the_results": {"notes": ["Every transition is moved up by 0.83 eV, which makes the least direct gap 3.35 eV, as in HSE06. The band gap in HSE06 is 3.09 eV, and without phonons nothing is absorbed between the two.", "The transition across r²SCAN+U+rVV10's least direct gap is forbidden or nearly so: its Kane energy 2|p|²/m is under 0.01 eV. The first transition at that point whose mean Kane energy is 1 eV or more lies 1.49 eV higher.", "Some polarisation reaches 1 per μm at 3.50 eV, and at 3.63 eV all of them do, a spread of 0.14 eV. The first polarisation lies along b and the last at 31° from a, 90° apart. In between, the strongest absorption falls back to 1.5 per μm, at 3.58 eV.", "Up to 10 eV, the mean ε₂, smoothed by 0.1 eV, has peaks of 1.3 at 3.9 eV and 5.1 at 6.7 eV.", "Sunlight (AM1.5G) offers 1.4 mA/cm² above the band gap of 3.09 eV, of which a film 500 nm thick on a mirror, with no reflection at its front, absorbs 0.4 by direct transitions. With only the radiative loss of a perfect absorber with that gap, a film's efficiency would be 0.9%."]}, "run_times": {"this_property": ["HSE06 single point with band energies (24 atoms, 18 k-points, bands at 8 k-points, spin-polarised): 27 s on 32 vCPUs (AMD EPYC).", "r²SCAN+U+rVV10 single point with independent-particle optics (24 atoms, 75 k-points, 250 bands, k·p interpolation between the k-points, spin-polarised): 68 s on 16 vCPUs (AMD EPYC).", "r²SCAN+U+rVV10 single point with independent-particle optics (24 atoms, 75 k-points, 1 k-point for the optics, 68 empty bands, spin-polarised): 47 s on 16 vCPUs (AMD EPYC).", "Together these used 45 vCPU-minutes."]}}